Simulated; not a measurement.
{"material": "amorphous SiO₂/largely crystalline HfO₂ with an oxide layer of 50% Pa and 50% Ta, at 3.6×10¹⁴ cations/cm²", "family": "thinner and thicker dipole layers between amorphous silica and largely crystalline hafnia", "design": {"dopant": "Ta", "codopant": "Pa", "share": 50, "cations": 4}, "added_cations_1e14_per_cm2": {"Pa": 1.81, "Ta": 1.81}, "method": "Learned potentials made this structure. NEP89 quenched the two films, and PET-MAD relaxed them, and then, with every mass set to 25 u, melted the middle of the stack at 5000 K, held it at 3200 K for 4.5 ps, cooled it to 1400 K in 9 ps and then to 100 K, and relaxed it. r²SCAN at 500 eV (PAW, Γ point, dipole correction) then relaxed it for up to 12 steps, towards 0.12 eV/Å. Atoms tagged 0 stayed where the potentials put them, and those tagged 2 moved as one body. The undoped stacks' and crystalline oxides' values were calculated beforehand in the DFT code, with the same PAW files. A threshold shift is the vacuum step of a blank, which is the same stack with a layer of HfO₂, less this stack's. The blank's layer has as many cations as this one. What HSE06 adds to the blank is taken from a blank with eight. No cell was tested for whether bonds still join the silica to the hafnia.", "check_against_measurements": "At this dose the method failed its check. With La, Al and Y, mean shifts from the blank were 0.165 V off, where predicting no shift gives 0.166, though the three came out in the measured order. From the stack with no layer, which wasn't the check's zero, they were 0.05 V off. The measured values were interpolated or scaled from other doses, and the other elements and quantities are unchecked at this one. No measured shift was compared for Pa. Measured with Ta alone, in other stacks: about +0.1 V from a cap of unknown dose (Sato et al., VLSI Symposium 2008).", "limits": "There is no silicon channel, gate metal or fixed charge, and the layer was put at the interface by hand. The potentials have no explicit long-range electrostatics. PET-MAD's energies favour large dipoles more than r²SCAN's do, so it probably exaggerates differences between layers. The slab's free faces can set its gap. The melt's height is fixed by an assumed volume for each oxide, which the added thickness mostly repeats.", "note": "This is one small glass. Its step scatters from glass to glass by 0.6 to 1.2 V, depending on the layer, so only the mean of many is a prediction. A state's shares are as the DFT code divides it among the atoms, and another division would give other shares.", "zero_of_the_shifts": "The blank only adds HfO₂ to HfO₂, which should shift nothing, yet its vacuum step lies 0.21 ± 0.05 V from that of the stack with no layer, for an unknown cause. So the zero of these shifts is unsure by about that much, and those from the blank were mostly more negative than the measured ones.", "threshold_shift_of_all_cells_V": {"mean": -0.216, "standard_error": 0.064, "cells": 125, "mean_from_the_stack_with_no_layer": -0.003}, "r2SCAN": {"vacuum_step_hafnia_less_silica_eV": -1.036, "slab_gap_eV": 2.997, "highest_filled_state_shares": {"Si": 0.0, "O": 0.91, "Hf": 0.04, "Pa": 0.04, "Ta": 0.0}, "lowest_empty_state_shares": {"Si": 0.0, "O": 0.1, "Hf": 0.01, "Pa": 0.89, "Ta": 0.0}, "threshold_shift_V": -0.657, "largest_force_left_eV_per_angstrom": 0.1, "dopants": {"Pa": {"effective_coordination_number": 5.12, "oxygen_bond_angstrom": 2.145, "share_of_its_oxygens_on_Si": 0.45, "share_of_its_oxygens_on_Hf": 0.64}, "Ta": {"effective_coordination_number": 4.9, "oxygen_bond_angstrom": 1.944, "share_of_its_oxygens_on_Si": 0.36, "share_of_its_oxygens_on_Hf": 0.64}}, "Si_O_Si_bridges": 40, "oxygens_on_one_Si": 17, "O_O_bonds": 0}, "structure_from_the_learned_potentials": {"cell_angstrom": [10.5, 10.5, 28.0], "elements": "Si Si O O O Si O Si Si O O Si O O Si O O O O O O Si O O Si Si Si Si O O O Si O O O O Si O Si O O O O O Si O O O Si O O Si O Si O O Si O O O Si O Si O O O O O Si O Si O Hf O Hf O O O O O O O O O Hf Hf Hf Hf O O O O O O O Hf Hf Hf O O O O O Hf Hf O O O O Hf O Hf O O O Hf O Hf Hf O Hf O O Hf O O O O Hf Hf Hf O Hf O O O O O Hf O Hf O O O Pa O Ta O O Ta O O O Pa O O O O", "tags": "11010011101110000100101101000010011000100000001101111100010111110011101111111111112121212122211211222122222122221212212212121221212111212111122211111111111111", "positions_angstrom": [[9.456, 5.722, 12.287], [5.793, 7.577, 9.421], [6.332, 1.3, 5.076], [2.345, 8.413, 15.08], [5.314, 8.679, 8.283], [4.929, 1.329, 5.93], [4.764, 2.877, 13.239], [8.056, 3.914, 10.475], [8.476, 7.952, 13.794], [9.841, 3.925, 6.803], [6.584, 3.478, 11.068], [6.884, 9.364, 11.848], [9.311, 2.957, 10.923], [1.359, 10.039, 5.323], [8.41, 9.022, 7.27], [3.289, 8.158, 5.503], [5.456, 6.79, 6.299], [8.331, 5.337, 11.181], [3.045, 9.826, 7.516], [9.927, 9.384, 6.841], [4.594, 6.608, 9.886], [8.284, 3.799, 7.265], [5.948, 6.248, 17.11], [1.307, 1.909, 11.1], [10.483, 0.13, 5.968], [2.267, 6.908, 14.494], [7.74, 1.018, 5.85], [6.879, 6.454, 6.994], [4.402, 2.863, 6.01], [0.426, 1.409, 6.838], [9.669, 0.839, 9.574], [3.821, 6.833, 6.282], [3.861, 0.31, 5.239], [5.921, 5.183, 13.072], [2.826, 1.365, 13.588], [8.003, 7.577, 6.665], [0.567, 2.962, 7.229], [3.082, 6.84, 7.76], [10.485, 2.158, 10.136], [7.867, 2.301, 6.837], [8.279, 9.181, 8.862], [9.19, 0.723, 5.097], [6.716, 6.516, 8.613], [3.444, 5.372, 5.655], [4.472, 10.071, 8.289], [1.948, 3.514, 6.655], [9.169, 4.022, 16.26], [4.325, 10.416, 9.83], [2.856, 9.693, 5.885], [3.634, 6.127, 14.961], [6.849, 0.875, 9.736], [3.495, 5.838, 8.983], [6.353, 8.271, 10.769], [9.618, 3.815, 17.922], [8.104, 3.951, 8.856], [0.556, 2.949, 8.847], [3.469, 4.04, 6.605], [2.269, 6.727, 12.826], [7.447, 10.14, 6.632], [6.204, 3.902, 15.74], [6.12, 3.635, 12.659], [8.957, 0.645, 15.5], [1.93, 5.585, 11.71], [0.352, 5.467, 11.532], [3.98, 4.497, 8.11], [5.157, 0.792, 7.463], [2.386, 5.604, 10.134], [9.426, 4.959, 13.7], [5.419, 0.849, 10.59], [7.414, 4.981, 6.569], [8.295, 0.021, 9.819], [7.356, 2.838, 13.357], [7.638, 6.69, 18.694], [9.352, 0.086, 18.656], [9.472, 9.407, 16.707], [7.41, 9.719, 17.179], [2.429, 0.17, 18.696], [0.265, 5.056, 18.014], [4.289, 2.906, 17.415], [8.729, 7.088, 17.003], [5.945, 2.476, 19.344], [0.995, 6.147, 15.172], [2.442, 9.547, 22.915], [6.09, 7.922, 19.285], [2.44, 2.863, 21.39], [4.037, 1.403, 18.807], [5.939, 8.112, 21.396], [9.586, 5.867, 15.539], [4.19, 6.708, 20.91], [2.536, 4.169, 12.286], [9.442, 9.543, 22.92], [7.69, 9.23, 21.103], [2.439, 1.487, 22.862], [9.436, 7.603, 19.345], [3.717, 0.356, 16.294], [4.192, 0.197, 22.487], [4.057, 2.069, 15.127], [2.237, 3.865, 17.421], [2.44, 6.737, 22.865], [0.69, 9.23, 21.1], [0.693, 6.709, 20.909], [7.201, 8.801, 13.3], [0.69, 3.98, 21.097], [5.94, 2.864, 21.39], [7.691, 0.196, 22.488], [2.438, 4.295, 22.916], [7.689, 6.71, 20.909], [2.36, 2.729, 19.186], [4.189, 1.459, 20.906], [7.691, 5.447, 22.489], [0.693, 1.458, 20.904], [9.441, 2.862, 21.39], [9.536, 2.758, 19.242], [5.942, 4.291, 22.919], [0.682, 0.093, 16.84], [4.19, 5.447, 22.491], [7.692, 1.458, 20.905], [7.451, 0.821, 18.843], [0.691, 5.446, 22.488], [9.441, 6.734, 22.863], [0.595, 1.194, 18.646], [4.191, 3.981, 21.102], [2.493, 7.842, 19.31], [9.441, 8.113, 21.394], [5.939, 0.935, 15.418], [4.194, 9.233, 21.099], [9.44, 1.482, 22.858], [2.66, 3.353, 15.573], [2.442, 8.113, 21.393], [2.322, 9.341, 16.88], [0.691, 0.197, 22.486], [5.676, 5.287, 19.242], [4.371, 6.875, 18.736], [7.823, 6.677, 14.613], [5.94, 9.541, 22.924], [4.191, 8.544, 17.403], [9.441, 4.293, 22.917], [5.654, 8.416, 15.272], [6.178, 3.945, 17.892], [5.8, 0.08, 11.973], [0.79, 6.871, 18.783], [5.942, 1.481, 22.857], [7.691, 3.981, 21.1], [5.938, 6.732, 22.865], [7.839, 2.259, 15.293], [0.449, 2.748, 17.347], [5.562, 9.763, 16.503], [0.658, 8.163, 17.3], [8.296, 9.963, 11.327], [2.931, 2.371, 12.063], [2.838, 5.667, 18.003], [9.278, 7.33, 12.537], [9.493, 8.562, 14.861], [5.708, 6.14, 14.998], [4.383, 2.086, 10.856], [8.144, 4.69, 18.38], [5.554, 0.125, 18.437], [7.547, 2.226, 17.471]]}, "structure_after_r2SCAN": {"cell_angstrom": [10.5, 10.5, 28.0], "elements": "Si Si O O O Si O Si Si O O Si O O Si O O O O O O Si O O Si Si Si Si O O O Si O O O O Si O Si O O O O O Si O O O Si O O Si O Si O O Si O O O Si O Si O O O O O Si O Si O Hf O Hf O O O O O O O O O Hf Hf Hf Hf O O O O O O O Hf Hf Hf O O O O O Hf Hf O O O O Hf O Hf O O O Hf O Hf Hf O Hf O O Hf O O O O Hf Hf Hf O Hf O O O O O Hf O Hf O O O Pa O Ta O O Ta O O O Pa O O O O", "tags": "11010011101110000100101101000010011000100000001101111100010111110011101111111111112121212122211211222122222122221212212212121221212111212111122211111111111111", "positions_angstrom": [[9.464, 5.627, 12.226], [5.79, 7.575, 9.418], [6.332, 1.3, 5.076], [2.329, 8.256, 15.007], [5.314, 8.679, 8.283], [4.929, 1.329, 5.93], [4.783, 2.76, 13.21], [8.051, 3.842, 10.462], [8.496, 7.81, 13.766], [9.841, 3.925, 6.803], [6.591, 3.359, 11.041], [6.922, 9.323, 11.848], [9.308, 2.894, 10.913], [1.359, 10.039, 5.323], [8.41, 9.022, 7.27], [3.289, 8.158, 5.503], [5.456, 6.79, 6.299], [8.288, 5.263, 11.175], [3.045, 9.826, 7.516], [9.927, 9.384, 6.841], [4.585, 6.614, 9.881], [8.284, 3.799, 7.265], [5.904, 5.951, 17.038], [1.304, 1.834, 11.084], [10.483, 0.13, 5.968], [2.258, 6.752, 14.428], [7.74, 1.018, 5.85], [6.879, 6.454, 6.994], [4.402, 2.863, 6.01], [0.426, 1.409, 6.838], [9.684, 0.81, 9.543], [3.821, 6.833, 6.282], [3.861, 0.31, 5.239], [5.968, 5.043, 13.042], [2.862, 1.242, 13.558], [8.003, 7.577, 6.665], [0.567, 2.962, 7.229], [3.082, 6.84, 7.76], [10.5, 2.119, 10.12], [7.867, 2.301, 6.837], [8.279, 9.181, 8.862], [9.19, 0.723, 5.097], [6.716, 6.516, 8.613], [3.444, 5.372, 5.655], [4.472, 10.071, 8.289], [1.948, 3.514, 6.655], [9.16, 3.8, 16.177], [4.338, 10.37, 9.839], [2.856, 9.693, 5.885], [3.662, 5.998, 14.82], [6.86, 0.841, 9.733], [3.497, 5.833, 8.976], [6.376, 8.241, 10.769], [9.603, 3.575, 17.844], [8.104, 3.951, 8.856], [0.556, 2.949, 8.847], [3.469, 4.04, 6.605], [2.195, 6.633, 12.767], [7.447, 10.14, 6.632], [6.168, 3.642, 15.658], [6.147, 3.49, 12.63], [8.911, 0.382, 15.522], [1.907, 5.474, 11.662], [0.333, 5.343, 11.438], [3.98, 4.497, 8.11], [5.157, 0.792, 7.463], [2.397, 5.545, 10.109], [9.47, 4.848, 13.63], [5.438, 0.804, 10.594], [7.414, 4.981, 6.569], [8.311, 0.007, 9.82], [7.381, 2.688, 13.32], [7.63, 6.426, 18.649], [9.34, -0.149, 18.607], [9.46, 9.163, 16.706], [7.386, 9.453, 17.15], [2.422, -0.068, 18.635], [0.257, 4.806, 17.954], [4.276, 2.664, 17.354], [8.718, 6.841, 16.946], [5.943, 2.228, 19.268], [1.024, 5.957, 15.144], [2.426, 9.26, 22.847], [6.075, 7.65, 19.209], [2.424, 2.575, 21.322], [4.023, 1.154, 18.747], [5.924, 7.824, 21.327], [9.604, 5.674, 15.478], [4.175, 6.421, 20.841], [2.529, 4.08, 12.263], [9.426, 9.256, 22.852], [7.674, 8.943, 21.035], [2.424, 1.199, 22.794], [9.425, 7.351, 19.272], [3.738, 0.149, 16.239], [4.177, -0.09, 22.419], [4.114, 1.912, 15.105], [2.222, 3.634, 17.357], [2.425, 6.45, 22.797], [0.675, 8.943, 21.032], [0.678, 6.422, 20.84], [7.271, 8.736, 13.286], [0.674, 3.693, 21.029], [5.925, 2.576, 21.322], [7.676, -0.091, 22.42], [2.422, 4.008, 22.848], [7.673, 6.423, 20.841], [2.35, 2.478, 19.116], [4.174, 1.172, 20.838], [7.675, 5.159, 22.42], [0.677, 1.171, 20.836], [9.425, 2.575, 21.321], [9.51, 2.506, 19.155], [5.926, 4.004, 22.851], [0.672, -0.136, 16.795], [4.174, 5.159, 22.422], [7.676, 1.171, 20.837], [7.444, 0.597, 18.763], [0.676, 5.159, 22.419], [9.425, 6.446, 22.794], [0.588, 0.955, 18.584], [4.175, 3.694, 21.034], [2.486, 7.583, 19.242], [9.425, 7.825, 21.326], [5.978, 0.728, 15.377], [4.178, 8.946, 21.03], [9.425, 1.195, 22.79], [2.69, 3.182, 15.51], [2.426, 7.826, 21.324], [2.317, 9.129, 16.824], [0.676, -0.09, 22.418], [5.678, 5.031, 19.178], [4.35, 6.629, 18.666], [7.819, 6.523, 14.546], [5.924, 9.253, 22.856], [4.182, 8.309, 17.331], [9.426, 4.006, 22.849], [5.658, 8.194, 15.201], [6.16, 3.697, 17.815], [5.829, 0.033, 11.976], [0.785, 6.619, 18.716], [5.926, 1.194, 22.789], [7.676, 3.694, 21.032], [5.922, 6.445, 22.797], [7.873, 2.021, 15.223], [0.442, 2.509, 17.273], [5.555, 9.547, 16.438], [0.672, 7.926, 17.249], [8.324, 9.95, 11.331], [2.939, 2.275, 12.052], [2.822, 5.428, 17.922], [9.297, 7.23, 12.491], [9.537, 8.342, 14.851], [5.723, 5.939, 14.955], [4.381, 2.029, 10.826], [8.139, 4.441, 18.304], [5.542, -0.107, 18.37], [7.536, 2.002, 17.374]]}, "run_times": ["melt and quench of 2 cells with the learned potential PET-MAD, 64 runs (158 atoms): 1,996 to 6,061 s each on 4 vCPUs (AMD EPYC, Intel Xeon).", "r²SCAN relaxation, 128 runs (158 atoms): 222 to 3,724 s each on 16 vCPUs (AMD EPYC, Intel Xeon).", "HSE06 single point, 4 runs (158 atoms): 370 to 707 s each on 16 vCPUs (AMD EPYC, Intel Xeon)."]}